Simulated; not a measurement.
{"formula": "Li2Cu2PuSe4", "space_group": "C2/m", "property": "electric field gradients and quadrupole couplings", "method": {"name": "r²SCAN", "program": "dft", "known_error": "In our tests on 74 crystals, none a known magnet or with a U, 83 quadrupole couplings lay typically 10% from the measured ones, but small ones can be far off, and in four salts with nearly degenerate d orbitals Fe's Mössbauer splittings were mostly 1.6 to 3 times too large."}, "notes": ["The gradients are for atoms at rest. Vzz is the tensor's principal value of largest size. A coupling is the size of eQVzz/h, for the isotope's tabulated quadrupole moment Q (Stone, IAEA, INDC(NDS)-0833, 2021). A site's number counts its element's sites in the structure's order.", "Spin–orbit coupling is left out, which can move the gradients at and beside Pu. In our tests it moved some heavy elements' by next to nothing, and Bi's in Bi₂Se₃ by over half.", "The gradients are those of the magnetic state, whose order, uneven filling of the orbitals or slight distortion can give a site a gradient or an asymmetry that the structure's symmetry forbids. Where it makes a site's atoms differ, the largest is given. An NQR line leaves out the hyperfine field of that order, which would split it.", "The remaining notes are on the crystal's structure and ground state.", "A partly filled 5f shell has several states in r²SCAN, and a calculation can end in one that is up to 0.1 eV per atom above the lowest, with another gap and another ranking of the magnetic orders.", "r²SCAN puts the filled 5f levels of plutonium too high and the empty ones too low, which can close a gap.", "The ground state's two gaps alone don't show whether spin–orbit coupling has inverted the bands.", "r²SCAN can give a metal moments that are too large, or that the real one lacks, and can choose the wrong order."], "caution": "Some of these results are doubtful; see the notes after them.", "values": {"sites": {"Li": {"Vzz_1e21_V_per_m2": 0.15, "asymmetry": 0.05, "isotope": "7Li", "quadrupole_coupling_size_MHz": 0.144, "highest_NQR_line_MHz": 0.072}, "Cu": {"Vzz_1e21_V_per_m2": -1.12, "asymmetry": 0.87, "Vzz_axis": "along b", "isotope": "63Cu", "quadrupole_coupling_size_MHz": 5.95, "highest_NQR_line_MHz": 3.33}, "Pu": {"Vzz_1e21_V_per_m2": null}, "Se1": {"Vzz_1e21_V_per_m2": -10.2, "asymmetry": 0.78}, "Se2": {"Vzz_1e21_V_per_m2": 9.61, "asymmetry": 0.3}}}, "structure": {"cell": {"a": 14.534, "b": 3.915, "c": 7.684, "beta": 121.15}, "sites": [["Li", "4i", 0.1387, 0, 0.5492], ["Cu", "4i", 0.3173, 0, 0.0142], ["Pu", "2a", 0, 0, 0], ["Se", "4i", 0.2283, 0, 0.2182], ["Se", "4i", 0.4923, 0, 0.7264]], "relaxed_in": "r²SCAN", "starting_structure": "a calculated one from the Alexandria database"}, "ground_state": {"method": "r²SCAN", "program": "dft", "energy_above_hull_meV_per_atom": 21, "magnetic_order": "antiferromagnetic"}, "notes_on_the_results": {"notes": ["In 10²¹ V/m², Vzz comes out as −13.1 (asymmetry 0.80) at Pu. That isn't given as a value, since the f shell may be partly filled, and this calculation can't be relied on for which of its orbitals are filled.", "By Löwdin's projections, Cu's d orbitals hold 9.77 electrons, and dxy + dx²−y² − (dxz + dyz)/2 − dz² is −0.04, with z along the axis of Vzz. These counts move charge from anions to cations, so they compare only between sites with like neighbours, and to about 0.03 electron. A positive imbalance makes Vzz more positive, but uneven p orbitals, which aren't counted, often outweigh it.", "At Li, Se1 and Se2, a coarser mesh of k-points may change the gradient by up to a quarter, or by 0.04 × 10²¹ V/m² where it is small.", "Where the asymmetry is near 1, Vzz's sign and axis say little.", "The remaining notes are on the crystal's structure and ground state.", "The ground state's moments on plutonium are the spins alone, without the orbital moments that spin–orbit coupling brings. The real moments on plutonium, and their order, may be quite different, or they may vanish."]}, "run_times": {"this_property": ["r²SCAN single point with electric field gradients, 2 runs (18 atoms, spin-polarised): 3.1 min (294 k-points) and 5.2 min (540 k-points) on 16 vCPUs (Intel Xeon).", "r²SCAN single point (18 atoms, 294 k-points, spin-polarised): 3.1 min on 16 vCPUs (Intel Xeon).", "Together these used 3.1 vCPU-hours."]}}